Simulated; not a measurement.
{"formula": "Cu2HgSiTe2Se2", "space_group": "Fmm2", "property": "lattice thermal conductivity", "of": {"temperature_K": 600}, "method": {"name": "the phonons' Boltzmann equation with three-phonon, four-phonon and isotope scattering, and wave-like tunnelling between branches, on forces from r²SCAN+rVV10", "program": "The DFT code, phono3py 4.13 and FourPhonon 1.3, with our own scripts for the force constants", "known_error": "In our tests near 300 K, some in PBEsol, crystals that were too anharmonic for this method or had imaginary modes came out at 0.3 to 4 times the measured value."}, "notes": ["Te and Se are ordered here on sites with like surroundings, over which a real sample may mix them at random. The conductivity is the ordered model's. Scattering by disorder is left out, so the disordered alloy's may be several times lower, above all where it mixes unlike masses.", "Wavevectors q are in the reciprocal axes of the conventional cell.", "The values leave out spin–orbit coupling.", "The remaining notes are on the crystal's structure and ground state.", "r²SCAN+rVV10 puts Cu's and Ag's filled d levels too high, so such a compound's gap is typically 0.6 to 1.1 eV too narrow, and can close.", "With spin–orbit coupling a gap in r²SCAN+rVV10 is usually too narrow, so it needn't be nearer the real one than the gap without."], "caution": "Some of these results are doubtful; see the notes after them.", "structure": {"cell": {"a": 8.385, "b": 8.45, "c": 11.228}, "sites": [["Cu", "8b", 0.25, 0.25, 0], ["Hg", "4a", 0, 0, 0.2388], ["Si", "4a", 0, 0, 0.7257], ["Te", "8c", 0, 0.2257, 0.873], ["Se", "8d", 0.2225, 0, 0.6039]], "relaxed_in": "r²SCAN+rVV10", "starting_structure": "a calculated one from the Open Quantum Materials Database"}, "values": {"conductivity_W_per_m_K": null}, "ground_state": {"method": "r²SCAN+rVV10", "program": "dft", "energy_above_hull_meV_per_atom": 37, "magnetic_order": "none"}, "notes_on_the_results": {"notes": ["The conductivity isn't settled, since in displacements as large as thermal motion's at 600 K the cubic forces are 31.6% of the harmonic ones, and we trust force constants of the lattice at rest only up to 30%. The fitted force constants give no imaginary phonon.", "Its phonons' widths are on average 11.1% of their frequencies, where we trust this perturbation theory only up to 8%. Without four-phonon scattering, whose calculated rates are unsure once they are so high, the mean width would be 5.9%. The solution itself came to 0.49 W/(m K), as a mean over directions. That and the figures below may be far off, and count as no values. In our tests, crystals that were too anharmonic mostly came out at 0.4 to 0.9 times their measured conductivities, but CuI at 4 times. The force constants were fitted to the forces in 178 randomly displaced supercells, without the long-range forces of Born charges, for which the crystal's gap in r²SCAN+rVV10 is too narrow.", "By direction, the solution came to 0.51 W/(m K) along a, 0.55 along b and 0.39 along c.", "The heat capacity is 1.64 MJ/(m³ K). In displacements as large as classical thermal motion's, the cubic forces are 32% of the harmonic ones. The strongest bonds set that figure, which says little of a loosely held atom. Over all the modes, most of which carry little heat, the phonons' widths are on average 11.1% of their frequencies, and would be 5.9% without four-phonon scattering. Four-phonon collisions make 46% of the scattering of those that carry the heat.", "Half of the heat is carried by phonons below 40 cm⁻¹, and nine tenths below 97, in a spectrum that reaches 391 and whose widest gap runs from 192 to 334. Half is carried by free paths of over 2.9 nm, in modes that hold 1.7% of the heat capacity. Half is carried by phonons that are faster than 1.5 km/s, and half by those that live longer than 2.1 ps. These medians follow whichever modes still carry the heat, so more scattering can raise them.", "By frequency, in steps of 20 cm⁻¹ from zero, the shares of the heat are 33, 17, 20, 15, 6, 3 and 2%, with 4% above 140. By branch, counted from the lowest at each wavevector, the first 6 carry 13, 24, 11, 11, 8 and 5%, and the other 18 together 28%.", "These are the 8 modes with the largest shares of the heat on this mesh of 980 wavevectors, each with its number of equivalent wavevectors, its frequency, speed and lifetime, and their joint share: branch 2 at q = (0, 0, 1/5), ×2, 13 cm⁻¹, 2.0 km/s, 55 ps, 5.6%; branch 1 at q = (1/7, 0, 0), ×2, 8 cm⁻¹, 1.5 km/s, 85 ps, 4.2%; branch 2 at q = (0, 1/7, 0), ×2, 12 cm⁻¹, 2.1 km/s, 39 ps, 3.9%; branch 2 at q = (1/7, 0, 1/5), ×4, 15 cm⁻¹, 1.8 km/s, 28 ps, 3.5%; branch 1 at q = (0, 1/7, 0), ×2, 8 cm⁻¹, 1.4 km/s, 63 ps, 3.0%; branch 2 at q = (0, 1/7, 1/5), ×4, 13 cm⁻¹, 1.5 km/s, 27 ps, 2.5%; branch 2 at q = (1/7, 1/7, 0), ×4, 17 cm⁻¹, 2.0 km/s, 14 ps, 2.1%; branch 3 at q = (0, 0, 1/5), ×2, 20 cm⁻¹, 3.1 km/s, 8.4 ps, 2.0%. The modes nearest Γ also stand for the longer waves that the mesh misses, so their shares, and those of the lowest frequencies, depend on the mesh. The four-phonon rates are sampled at random, so the lifetime and share of a mode that is scattered mostly that way can be far off.", "It would be 94% higher without four-phonon scattering, the same with one isotope of each element, and 1% lower by relaxation times, which treat every collision as resisting the flow. The rise without four-phonon scattering is more than those collisions' share suggests, partly since it rests on modes with little other scattering, which are sampled coarsely. Tunnelling between modes gives 30% of it, or 0.15 W/(m K), which is left out of the shares of the heat above. Our own correction for the longest sound waves, which phono3py's mesh samples poorly, gives 9% of the conductivity. In grains of 100 nm, whose walls scatter every phonon, it is 0.43 W/(m K), or 88% as much. That includes 0.15 W/(m K) of tunnelling, which was calculated again with the walls' scattering added to the modes' widths. Of the heat in those grains, tunnelling aside, half is carried below 47 cm⁻¹ and nine tenths below 100, and the lowest three branches carry 40%. With tunnelling, the conductivity within such a grain is 0.47 W/(m K) along a, 0.50 along b and 0.33 along c. Tunnelling isn't calculated again for the mean values without four-phonon scattering and with one isotope of each element, but is held at 0.15 W/(m K).", "By the fitted force constants, the lowest optical mode at Γ is 23 cm⁻¹, moving the atoms mostly along a, with 57% of its kinetic energy on Hg, 22% on Te and 15% on Cu; and the lowest mode of the waves that double the cell, at the zone-boundary point q = (0, 0, 1), is 19 cm⁻¹, moving the atoms mostly along a, with 79% of its kinetic energy on Hg and 10% on Se. Under 40 cm⁻¹ the fit can be off by tens of cm⁻¹, and can hide a weak instability. A mode can be low because its atoms are heavy, so these shares needn't show which atom is held most loosely.", "At 600 K its phonons are strongly damped. Heat then also shifts their frequencies, which is left out, and can change the value by a third or more.", "A separate calculation of its harmonic spectrum, by frozen waves, found no imaginary mode at its own wavevectors."]}, "run_times": {"this_property": ["Drawing of randomly displaced supercells: 2 s on 4 vCPUs (AMD EPYC).", "r²SCAN+rVV10 single point, 182 runs: from 17 s (32 atoms, 20 k-points) to 75 s (40 atoms, 60 k-points) on 16 vCPUs (AMD EPYC), summing to 85 min.", "phono3py and FourPhonon, phonon Boltzmann transport with three-phonon scattering and randomly sampled four-phonon processes, after a fit of force constants to given forces (8 atoms, 980 three-phonon q-points): 3.7 min on 16 vCPUs (AMD EPYC).", "Together these used 24 vCPU-hours."]}}